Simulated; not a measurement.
{"formula": "USiPO", "space_group": "Pmc2_1", "property": "refractive index and optical absorption", "method": {"name": "r²SCAN by independent particles, moved to HSE06's gap, without excitons, local fields, phonons or spin–orbit coupling", "program": "dft"}, "notes": ["The remaining notes are on the crystal's structure and ground state.", "A partly filled 5f shell has several states in r²SCAN, and a calculation can end in one that is up to 0.1 eV per atom above the lowest, with another gap and another ranking of the magnetic orders. In our tests, r²SCAN's volumes for metals with moments on uranium ran from 4% too small to 7% too large.", "r²SCAN puts the filled 5f levels of uranium too high and the empty ones too low, so the real gap may be much wider than r²SCAN's.", "The ground state's two gaps alone don't show whether spin–orbit coupling has inverted the bands.", "r²SCAN can choose the wrong magnetic order, or give one to a crystal that really has none."], "caution": "Some of these results are doubtful; see the notes after them.", "structure": {"cell": {"a": 3.677, "b": 5.999, "c": 6.996}, "sites": [["U", "2a", 0, 0.2535, 0], ["Si", "2b", 0.5, 0.3621, 0.4077], ["P", "2a", 0, 0.2335, 0.5767], ["O", "2b", 0.5, 0.2295, 0.1933]], "relaxed_in": "r²SCAN", "starting_structure": "a calculated one from the Open Quantum Materials Database"}, "values": {"refractive_index_at_589_nm": null, "onset_of_direct_absorption_at_1_per_μm_eV": null}, "ground_state": {"method": "r²SCAN", "program": "dft", "energy_above_hull_meV_per_atom": 436, "magnetic_order": "antiferromagnetic"}, "notes_on_the_results": {"notes": ["The unshifted direct gap is under 0.15 eV. The dipoles grow as one over that gap, and a shift doesn't shrink them, so the absorption near the edge can be far too high. So none of the figures in these notes is given as a value.", "Optical spectrum by independent particles, in the DFT code with r²SCAN, without excitons, local fields, phonons or spin–orbit coupling. Every transition is moved up by 0.26 eV, which makes the least direct gap 0.38 eV, as in HSE06. That is also its band gap, to within 0.02 eV.", "The transition across r²SCAN's least direct gap is weak: its Kane energy 2|p|²/m is 0.11 eV, as a mean over polarisations (0.00 along a, 0.00 along b and 0.34 along c). No transition at that point up to 3.0 eV higher has a mean Kane energy of 1 eV.", "Averaged over polarisations, absorption reaches 1 per μm (10⁴ cm⁻¹) at 0.38 eV, which is at the band gap of 0.37 eV, and 10 per μm at 0.90 eV. At 589 nm (2.10 eV) it is 22 per μm.", "The polarisations' onsets lie close together: their spread, from where one reaches 1 per μm to where all do, is 0.02 eV.", "Up to 7 eV, the mean ε₂, smoothed by 0.1 eV, has peaks of 9.5 at 0.5 eV, 10 at 1.6 eV, 8.8 at 3.0 eV and 11 at 4.2 eV.", "With the ions held, the mean permittivity is 18.97 in the static limit, for a long-wave index of 4.36 and a birefringence of 0.420. At 589 nm the mean refractive index is 2.95 (3.36 along a, 3.04 along b and 2.38 along c), with a birefringence of 0.981. That photon's energy lies above the direct gap, so the index there is the real part of a complex one, and can change fast with the wavelength. The mean index rises by 0.3067 from 656 to 486 nm, for an Abbe number of 6.4, which doesn't count, since the crystal absorbs at or near those wavelengths.", "Sunlight (AM1.5G) offers 67.2 mA/cm² above the band gap of 0.37 eV, of which a film 500 nm thick on a mirror, with no reflection at its front, absorbs 67.1. With only the radiative loss of a perfect absorber with that gap, the film's efficiency would be 8.4%.", "The shift exceeds the gap that it corrects, so the strength of the absorption near the edge is uncertain. In a magnet one shift for all transitions is crude, and those within an ion's own shell, which colour many such crystals, are missing. With uranium, spin–orbit coupling could lower the edge by anything from almost nothing to about 1.2 eV, and no value from this spectrum is corrected for that. If p, d or f levels of uranium form a band edge, spin–orbit coupling mixes them, which can brighten a weak or forbidden transition, though not one that parity forbids. r²SCAN misplaces the f levels of uranium, so the transitions from or to them are unreliable.", "The remaining notes are on the crystal's structure and ground state.", "The ground state's moments on uranium are the spins alone, without the orbital moments that spin–orbit coupling brings. The real moments on uranium, and their order, may be quite different, and in many such metals they vanish."], "on_the_method": {"known_error": "Our tests don't cover a spectrum that fails its checks."}}, "run_times": {"this_property": ["HSE06 single point with band energies, 3 runs (16 atoms, 3×3×3 k-mesh, spin-polarised): from 5.3 min to 7.2 min (both of those: bands at 7 k-points) on 16 vCPUs (Intel Xeon), summing to 20 min.", "PBEsol+U single point, 2 runs (16 atoms, 8 k-points, spin-polarised): 17 to 38 s each on 4 vCPUs (Intel Xeon).", "PBEsol+U search for the lowest filling of the orbitals (16 atoms, 8 k-points, spin-polarised, light settings): 41 s on 4 vCPUs (Intel Xeon).", "r²SCAN single point with independent-particle optics, 2 runs (16 atoms, 360 k-points, spin-polarised): 2.6 min (1 k-point for the optics, 68 empty bands) and 29 min (109 empty bands, k·p interpolation between the k-points) on 16 vCPUs (Intel Xeon).", "Together these used 14 vCPU-hours."]}}